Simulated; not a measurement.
{"formula": "NaLuS2", "space_group": "R-3m", "property": "point defect", "of": {"defect": "interstitial Na"}, "method": {"name": "HSE06 supercell at one k-point, with the atoms held where r²SCAN left them after a search in PBEsol, and corrected for its size", "program": "VASP 6.6.1, with our DFT code for the band gap and the permittivities, and pydefect 0.10.1 for the correction"}, "notes": ["Charges from +1 to −1 were calculated, in a supercell of 48 atoms whose images lie 10.4 Å apart. There, at one mean-value k-point, away from Γ, VASP relaxed six defect structures with PBEsol, and then, with r²SCAN, the best at each charge that the defect held. A relaxation stops, often at its first step in the second functional, once it is predicted to gain under 4 meV more in the first or 8 meV in the second, and that gain is counted. One that runs out of steps may have up to 50 meV left. The size correction (after Kumagai and Oba) uses a static permittivity of 8.2 to 14.1 by axis.", "Only its likeliest places were calculated, so a lower one may have been missed. Only the nearest neighbours are listed, so longer bonds may be left out.", "The remaining notes are on the crystal's structure and ground state.", "The gap in r²SCAN is typically 20 to 30% too narrow, by our tests."], "caution": "Some of these results are doubtful; see the notes after them.", "values": {"host_band_gap_eV": 3.28, "stable_charges": [1, 0], "transition_levels": [{"charges": "+1/0", "above_valence_band_eV": 3.23, "below_conduction_band_eV": 0.05, "kind": "shallow donor"}]}, "structure": {"cell": {"a": 3.886, "c": 19.825}, "sites": [["Na", "3a", 0, 0, 0], ["Lu", "3b", 0, 0, 0.5], ["S", "6c", 0, 0, 0.2414]], "relaxed_in": "r²SCAN", "starting_structure": "a measured one from the Crystallography Open Database"}, "ground_state": {"method": "r²SCAN", "program": "our DFT code", "energy_above_hull_meV_per_atom": 0, "magnetic_order": "none"}, "notes_on_the_results": {"notes": ["VASP then ran HSE06 on two of the defect's structures and on the perfect cell, with the atoms held. Those are the states that were stable in r²SCAN or might become so, and the hybrid hasn't tested any other charge. The valence-band top is the perfect cell's highest level, moved by r²SCAN's step from its k-point to the true top, and the gap of 3.3 eV is HSE06's by our DFT code.", "As the Fermi level rises through the gap, the defect's charge goes from +1 to 0. (+1/0) is shallow: no deeper state of its electron was found, and a hydrogen-like model with a calculated band mass of 0.52 free-electron masses binds it by roughly 0.05 eV. No negative state was found to be stable in the gap.", "Counting from the valence-band top, the study from r²SCAN's energies, in the same gap, has (+1/0) shallow, about 0.05 eV from the conduction-band bottom by a hydrogen-like model.", "At a charge of +1, it has 4 S at 2.46 to 2.61 Å and 3 Na at 2.75 Å.", "In HSE06 some of the charge is in a band at a charge of 0, so that state is left out.", "These further numbers aren't settled. A state at a charge of 0 isn't counted, since some of the charge is in a band. If it is counted, then by HSE06's own states, at +1 and 0, (+1/0) lies 0.05 eV below the conduction-band bottom. The energy of so spread an electron depends on the cell. At its one k-point, the perfect crystal's lowest empty level lies 0.28 eV above the conduction-band bottom, and the electron gains up to 0.13 eV by exchange with itself.", "A shallow level's depth isn't the hybrid's own, since the model takes its mass and permittivity from the study in r²SCAN. HSE06 often makes so wide a gap too narrow, by a few tenths of an eV or, in the widest, by over 2 eV, so levels may lie further from one edge or both than is given, and one just inside the true gap may be missed."], "on_the_method": {"known_error": "This sort of defect wasn't checked systematically, but donors' levels deeper than 0.1 eV were 0.3 eV from measured ones on average, and anion vacancies' 0.5 eV."}}, "run_times": {"this_property": ["Our DFT code, r²SCAN single point (4 atoms, 108 k-points): 4 s on 4 vCPUs (Intel Xeon).", "Our DFT code, HSE06 single point (4 atoms, 108 k-points): 8 s on 16 vCPUs (AMD EPYC).", "Our DFT code, r²SCAN single point with band energies (4 atoms, 256 k-points, bands at 4 k-points): 8 s on 4 vCPUs (Intel Xeon).", "Our DFT code, r²SCAN DFPT Γ-point phonons, permittivity and Born charges with their ground state (4 atoms, 108 k-points, further k-points of its own for the field's response): 42 s on 4 vCPUs (Intel Xeon).", "pydefect, finite-size charge corrections, 7 runs: 2 to 4 s each on 4 vCPUs, summing to 16 s.", "Its runs, timed or not, include those on the perfect crystal, and the semilocal search for the defect's structures."]}}